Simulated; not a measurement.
{"formula": "YGaO3", "space_group": "R-3c", "property": "refractive index and optical absorption", "method": {"name": "r²SCAN by independent particles, moved to HSE06's gap, without excitons, local fields, phonons or spin–orbit coupling", "program": "dft", "known_error": "In our tests on 54 crystals with direct gaps over 1.2 eV, it missed the refractive index measured below the gap by 3% on average, while Abbe numbers were about a quarter too high, and absorption near the edge was often only half the measured."}, "notes": ["The remaining notes are on the crystal's structure and ground state.", "Another structure of this formula, one from the Materials Project in space group P6_3cm, lies 54 meV per atom below the crystal.", "The gap in r²SCAN is typically 20 to 30% too narrow, by our tests."], "caution": "The crystal's structure or ground state is in some doubt; see the notes after the results.", "values": {"refractive_index_at_long_wavelengths": 1.99, "electronic_permittivity": 3.95, "refractive_index_at_589_nm": 2.02, "refractive_index_at_589_nm_by_polarisation": {"across c": 2.04, "along c": 1.97}, "birefringence_at_long_wavelengths": 0.073, "birefringence_at_589_nm": 0.075, "abbe_number": 48, "onset_of_direct_absorption_at_1_per_μm_eV": 5.95, "onset_above_band_gap_eV": 0.03, "onset_of_direct_absorption_at_10_per_μm_eV": 6.76, "direct_absorption_at_589_nm_per_μm": 0, "efficiency_of_an_ideal_solar_cell_0.5_μm_thick_by_direct_absorption_percent": 0.0}, "structure": {"cell": {"a": 5.425, "c": 12.893}, "sites": [["Y", "6a", 0, 0, 0.25], ["Ga", "6b", 0, 0, 0], ["O", "18e", 0.4085, 0, 0.25]], "relaxed_in": "r²SCAN", "starting_structure": "a calculated one from the Open Quantum Materials Database"}, "ground_state": {"method": "r²SCAN", "program": "dft", "energy_above_hull_meV_per_atom": 92, "magnetic_order": "none"}, "notes_on_the_results": {"notes": ["Every transition is moved up by 0.98 eV, which makes the least direct gap 5.92 eV, as in HSE06. That is also its band gap.", "The transition across r²SCAN's least direct gap, at Γ, is allowed: its Kane energy 2|p|²/m is 3.22 eV, as a mean over polarisations (0.00 across c and 9.6 along c).", "Some polarisation reaches 1 per μm at 5.92 eV, and at 6.55 eV all of them do, a spread of 0.62 eV. By axis, it is first reached at 6.55 eV across c and 5.92 eV along c.", "Up to 13 eV, the mean ε₂, smoothed by 0.1 eV, has a peak of 8.0 at 8.8 eV.", "The onsets share the error of HSE06's gap. In our tests on crystals other than halides to which it gave 4 to 6 eV, HSE06 missed 14 measured band gaps by 0.4 eV on average, nearly always too narrow, and 28 edges of absorption by as much, either way.", "The remaining notes are on the crystal's structure and ground state.", "Another structure of this formula, one built by analogy in space group Pnma, lies 61 meV per atom below the crystal."]}, "run_times": {"this_property": ["HSE06 single point with band energies (10 atoms, 4×4×4 k-mesh, bands at 1 k-point): 10 s on 16 vCPUs (AMD EPYC).", "r²SCAN single point with independent-particle optics (10 atoms, 175 k-points, 79 bands, k·p interpolation between the k-points): 45 s on 4 vCPUs (AMD EPYC).", "r²SCAN single point with independent-particle optics (10 atoms, 175 k-points, 1 k-point for the optics, 28 empty bands): 8 s on 4 vCPUs (AMD EPYC).", "Together these used 6.2 vCPU-minutes."]}}